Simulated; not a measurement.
{"material": "amorphous Sn₄₂Mg₃₀Zr₂₀Zn₈ oxide", "family": "amorphous oxide semiconductors", "design": {"base": "Sn", "second": "Mg", "second_percent": 30, "third": "Zn", "third_percent": 8, "fourth": "Zr", "fourth_percent": 20}, "nominal_atomic_percent": {"Mg": 11.45, "O": 61.83, "Sn": 16.03, "Zn": 3.05, "Zr": 7.63}, "method": "One cell of this glass, which learned potentials quenched from the melt and DFT then relaxed. One cell's values scatter about the glass's. Springs kept the hot anions from pairing. So fast a quench leaves more disorder than a real glass has, and the composition may really crystallise or unmix. VASP then calculated the cells in r²SCAN+rVV10 at one k-point, without spin. A cell counts as relaxed if no force is over 0.15 eV/Å. A learned potential proposes how the ions follow a strain or a field, and directions in which it slides are pinned. That can leave one cell's modulus a fifth too high. The moduli are Voigt's averages, an upper bound. Neighbours are counted within 1.32 times the cation's usual distance to its three nearest anions, and their means are over the cations. The mean bond length averages each kind of bond's median. The formation energy is from the elements' crystals and molecules, whose runs had their own cutoff and k-meshes, with no correction. The electrons' responses are plain r²SCAN's. The spectrum is of independent electrons on a finer mesh, with the empty bands raised by HSE06's shift. Tauc's line is fitted where α is 30,000 to 200,000 per cm, and no gap is given where it ends well below the cells' lowest transitions. The index is at 633 nm, from ε∞ in a finite field, with that spectrum's dispersion.", "check_against_measurements": {"summary": "Against measurements on dense films and bulk glasses of oxides and oxynitrides, this method's mean error, and its root-mean-square error in a change, were: density 1% low and 5% (45 cases); Young's modulus 18% low and 21% (29 cases); index 1% high and 3% (34 cases); dielectric constant κ 3% low and 37% (76 cases); Tauc gap 13% low and 23% (31 cases, and 1 with no value). Over amorphous materials of all sorts, they were 1% high and 2% for 50 bond lengths, and 1% high and 13% for 53 coordination numbers. No formation energy or thermal conductivity was compared.", "properties": {"density": {"bar": "met", "least_change_taken_as_resolved": "12%"}, "Young's modulus": {"bar": "missed, with an error in a change of 21% (23% among films), against a bar of 11% and 64% for predicting no change", "least_change_taken_as_resolved": "26%"}, "refractive index": {"bar": "missed, with an error in a change of 4.1% among films, against a bar of 3.5% and 19% for predicting no change", "least_change_taken_as_resolved": "7%"}, "dielectric constant κ": {"bar": "missed, with an error in a change of 37% (45% among films), against a bar of 15% and 90% for predicting no change", "least_change_taken_as_resolved": "57%"}, "mean bond length": {"bar": "missed, with an error in a change of 2.7% among films, against a bar of 2% and 22% for predicting no change", "least_change_taken_as_resolved": "4%"}, "mean coordination number": {"bar": "missed, with an error in a change of 13% (15% among films), against a bar of 10% and 69% for predicting no change", "least_change_taken_as_resolved": "17%"}}}, "atoms_in_the_cell": {"Mg": 12, "O": 63, "Sn": 16, "Zn": 3, "Zr": 8}, "density_g_per_cm3": 5.522, "youngs_modulus_gpa": 120.997, "mean_coordination": 5.692, "mean_bond_length_angstrom": 2.075, "formation_energy_ev_per_atom": -2.468, "bulk_modulus_gpa": 117.545, "shear_modulus_gpa": 45.541, "failures": [], "structure_from_the_learned_potential": {"cubic_cell_side_angstrom": 10.749, "positions_angstrom": {"Mg": [[4.662, 2.384, 2.504], [2.301, 6.883, 3.19], [7.65, 3.214, 1.629], [5.552, 6.613, 5.19], [5.684, 3.049, 10.187], [7.639, 5.629, 10.148], [5.635, 8.826, 3.321], [6.429, 8.387, 9.774], [5.272, 3.607, 4.949], [10.332, 1.089, 3.996], [0.417, 1.373, 0.446], [8.522, 6.57, 3.565]], "O": [[3.146, 6.028, 10.109], [4.274, 1.004, 9.611], [10.665, 3.005, 4.605], [2.338, 8.289, 9.631], [1.778, 1.503, 9.68], [8.488, 1.423, 0.978], [1.296, 5.128, 2.564], [7.127, 3.056, 5.565], [3.838, 3.602, 9.992], [10.199, 0.013, 5.668], [7.761, 4.748, 8.391], [10.491, 5.431, 8.082], [3.494, 6.943, 4.803], [5.751, 4.001, 3.086], [1.223, 5.467, 5.294], [1.344, 8.428, 6.417], [6.517, 9.735, 1.718], [1.661, 1.137, 3.745], [4.92, 5.011, 6.121], [5.717, 7.119, 0.417], [3.815, 8.589, 2.473], [5.344, 8.62, 5.388], [0.91, 4.783, 10.535], [8.916, 8.183, 4.584], [4.243, 1.824, 7.077], [9.349, 9.741, 0.076], [2.084, 4.325, 7.69], [6.478, 6.885, 3.362], [1.5, 10.289, 0.957], [0.601, 10.094, 8.601], [4.937, 1.706, 4.394], [7.141, 10.072, 4.145], [6.842, 2.017, 8.88], [9.609, 2.648, 7.123], [8.297, 1.636, 3.529], [8.803, 10.547, 8.185], [0.011, 7.516, 10.028], [6.64, 10.419, 9.934], [1.109, 8.671, 3.498], [3.766, 5.874, 1.908], [9.409, 8.15, 7.086], [0.151, 2.816, 1.816], [2.966, 3.067, 1.908], [3.586, 9.995, 7.678], [9.277, 5.164, 5.738], [7.132, 6.921, 6.262], [8.993, 4.407, 0.151], [3.067, 6.9, 7.494], [1.52, 1.784, 6.871], [6.198, 9.001, 7.89], [8.092, 7.363, 9.239], [5.944, 1.985, 1.073], [2.917, 3.354, 4.852], [4.345, 9.399, 10.457], [3.164, 10.185, 4.892], [6.751, 0.315, 6.542], [10.025, 1.86, 9.529], [10.016, 10.22, 2.699], [3.979, 0.527, 2.126], [1.71, 7.469, 1.33], [8.643, 4.631, 2.822], [9.739, 6.911, 1.956], [6.47, 4.512, 0.488]], "Sn": [[5.758, 5.667, 1.939], [1.506, 3.224, 3.305], [8.171, 10.646, 2.288], [10.292, 4.918, 1.536], [2.723, 4.571, 0.673], [9.652, 8.815, 9.011], [2.504, 10.135, 2.838], [5.246, 0.174, 0.641], [8.283, 0.856, 9.842], [3.04, 1.365, 5.463], [3.338, 8.556, 6.194], [10.64, 8.825, 5.218], [10.514, 0.872, 7.538], [6.817, 1.201, 4.823], [8.624, 6.224, 7.368], [3.017, 5.406, 6.122]], "Zn": [[7.649, 3.086, 7.443], [10.003, 3.869, 9.353], [8.703, 3.7, 4.503]], "Zr": [[2.521, 10.249, 9.503], [2.955, 2.574, 8.539], [0.235, 4.118, 6.388], [1.541, 6.491, 8.996], [3.596, 7.683, 0.521], [0.05, 8.546, 1.336], [5.488, 0.15, 8.109], [7.275, 8.936, 6.124]]}}, "structure_relaxed_by_dft": {"cubic_cell_side_angstrom": 10.744, "positions_angstrom": {"Mg": [[4.66, 2.391, 2.508], [2.304, 6.882, 3.178], [7.671, 3.204, 1.614], [5.542, 6.606, 5.184], [5.696, 3.056, 10.183], [7.619, 5.629, 10.143], [5.626, 8.827, 3.314], [6.442, 8.387, 9.79], [5.267, 3.597, 4.973], [10.322, 1.094, 3.993], [0.43, 1.381, 0.444], [8.512, 6.564, 3.578]], "O": [[3.15, 6.014, 10.1], [4.272, 1.002, 9.601], [10.656, 3.009, 4.6], [2.356, 8.273, 9.615], [1.779, 1.511, 9.678], [8.502, 1.417, 0.981], [1.298, 5.123, 2.555], [7.122, 3.047, 5.569], [3.847, 3.593, 9.997], [10.188, 0.02, 5.663], [7.732, 4.751, 8.387], [10.471, 5.44, 8.081], [3.487, 6.933, 4.8], [5.726, 4.009, 3.11], [1.212, 5.474, 5.277], [1.339, 8.455, 6.401], [6.513, 9.728, 1.709], [1.654, 1.135, 3.744], [4.914, 5.01, 6.135], [5.722, 7.114, 0.422], [3.808, 8.578, 2.473], [5.339, 8.616, 5.386], [0.906, 4.78, 10.522], [8.901, 8.186, 4.584], [4.255, 1.828, 7.066], [9.338, 9.731, 0.081], [2.065, 4.317, 7.691], [6.475, 6.891, 3.364], [1.5, 10.287, 0.952], [0.604, 10.085, 8.611], [4.927, 1.702, 4.394], [7.135, 10.064, 4.141], [6.846, 2.021, 8.883], [9.616, 2.651, 7.113], [8.289, 1.635, 3.524], [8.81, 10.546, 8.182], [0.02, 7.528, 10.033], [6.637, 10.42, 9.931], [1.112, 8.668, 3.486], [3.766, 5.866, 1.906], [9.397, 8.149, 7.084], [0.141, 2.822, 1.812], [2.957, 3.055, 1.905], [3.594, 9.984, 7.67], [9.262, 5.173, 5.726], [7.123, 6.914, 6.248], [8.985, 4.406, 0.143], [3.033, 6.891, 7.477], [1.545, 1.74, 6.88], [6.215, 8.999, 7.896], [8.091, 7.358, 9.245], [5.954, 1.989, 1.08], [2.903, 3.352, 4.856], [4.333, 9.405, 10.462], [3.166, 10.179, 4.885], [6.77, 0.312, 6.537], [10.029, 1.855, 9.521], [10.011, 10.209, 2.705], [3.986, 0.531, 2.135], [1.715, 7.455, 1.32], [8.631, 4.634, 2.815], [9.739, 6.91, 1.971], [6.471, 4.505, 0.504]], "Sn": [[5.759, 5.661, 1.951], [1.499, 3.221, 3.301], [8.167, 10.637, 2.285], [10.284, 4.922, 1.531], [2.72, 4.564, 0.672], [9.647, 8.809, 9.005], [2.506, 10.135, 2.834], [5.242, 0.182, 0.641], [8.285, 0.856, 9.84], [3.04, 1.36, 5.462], [3.334, 8.552, 6.185], [10.635, 8.832, 5.194], [10.52, 0.871, 7.536], [6.808, 1.198, 4.818], [8.605, 6.224, 7.369], [3.007, 5.392, 6.113]], "Zn": [[7.653, 3.084, 7.444], [10.02, 3.865, 9.355], [8.679, 3.69, 4.493]], "Zr": [[2.521, 10.238, 9.496], [2.963, 2.574, 8.539], [0.216, 4.14, 6.373], [1.543, 6.483, 8.991], [3.602, 7.672, 0.518], [0.048, 8.542, 1.33], [5.496, 0.148, 8.102], [7.281, 8.933, 6.113]]}}, "run_times": ["melt and quench on the learned potential PET-MAD-S 1.6 (with VASP's single points, to correct its pressure), 6 runs (97 to 102 atoms): 2,525 to 5,824 s each on 16 vCPUs (AMD EPYC, Intel Xeon).", "r²SCAN+rVV10 relaxation in VASP, 6 runs (97 to 102 atoms): 486 to 994 s each on 16 vCPUs (AMD EPYC, Intel Xeon).", "r²SCAN response to a field in VASP, 4 runs (99 to 102 atoms): 945 to 2,683 s each on 16 vCPUs (AMD EPYC, Intel Xeon).", "r²SCAN+rVV10 force constants in VASP, 4 runs (99 to 102 atoms): 1,162 to 1,701 s each on 16 vCPUs (AMD EPYC, Intel Xeon).", "r²SCAN+rVV10 elastic constants in VASP, 6 runs (97 to 102 atoms): 1,753 to 2,864 s each on 16 vCPUs (AMD EPYC, Intel Xeon).", "HSE06 levels in VASP, 4 runs (99 to 102 atoms): 178 to 342 s each on 16 vCPUs (AMD EPYC, Intel Xeon).", "r²SCAN optical spectrum in VASP, 4 runs (99 to 102 atoms): 1,201 to 2,157 s each on 16 vCPUs (AMD EPYC, Intel Xeon)."]}